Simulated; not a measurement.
{"formula": "Rb", "space_group": "Im-3m", "property": "relaxed structure and ground state", "method": {"name": "revPBE", "program": "dft", "in_general": "The crystal is relaxed with density functional theory in a plane-wave PAW code, using revPBE, a GGA functional, with spin. DFT starts from a learned potential's guess (PET-MAD or PET-OMat) where that lies near the starting structure, and from the starting structure too where the guess goes far. A few collinear magnetic orders are tried wherever a moment survives, and the relaxation keeps the starting symmetry unless such an order lowers it. All this is at 0 K, for perfectly ordered crystals, without zero-point energy, spin–orbit coupling, a Hubbard U or long-range dispersion forces."}, "values": {"volume_Å3_per_atom": 99.12, "density_g_per_cm3": 1.43, "formation_energy_eV_per_atom": 0.0, "band_gap_eV": 0.0, "magnetic_order": "none"}, "structure": {"cell": {"a": 5.831}, "sites": [["Rb", "2a", 0, 0, 0]], "relaxed_in": "revPBE", "starting_structure": "a measured one from the Crystallography Open Database", "before_relaxation": {"space_group": "Im-3m", "cell": {"a": 5.609}, "sites": [["Rb", "2a", 0, 0, 0]]}}, "measured": ["Measured at 77 K: a = 5.609 Å (Kelly and Pearson, Canadian Journal of Physics, 1955; COD 9012877). The relaxed volume is 12.3% larger."], "notes_on_the_results": {"notes": ["Relaxed Rb: space group Im-3m, 1 atom in the primitive cell, 99.12 Å³ per atom, 1.43 g/cm³", "Neighbours: Rb has 8 Rb at 5.05 Å [cube].", "Formation energy: 0.000 eV per atom, from bcc Rb (space group Im-3m).", "Magnetism: no moments survive from a start with parallel spins. The first, coarse run had moments, which died in the relaxation.", "Band gap (revPBE): none, so it is a metal. The density of states at the Fermi level, averaged over about 0.1 eV, is 0.93 per eV per atom."]}, "run_times": {"this_calculation": ["revPBE single point (1 atom, 5×5×5 k-mesh, spin-polarised): 1 s on 4 vCPUs (AMD EPYC).", "revPBE relaxation, 3 runs (1 atom): from 4 s (13×13×13 k-mesh, 4 steps) to 12 s (10×10×10 k-mesh, spin-polarised, 6 steps) on 4 vCPUs (AMD EPYC), summing to 25 s.", "revPBE single point with band energies (1 atom, 8×8×8 k-mesh, bands at 96 k-points): 1 s on 4 vCPUs (AMD EPYC).", "Together these used 1.8 vCPU-minutes."]}}